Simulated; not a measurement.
{"formula": "Mg3NiIn", "space_group": "C2/m", "property": "electric field gradients and quadrupole couplings", "method": {"name": "r²SCAN", "program": "our DFT code", "known_error": "In our tests on 74 crystals, 83 quadrupole couplings of various elements lay typically 10% from the measured ones, and within 25% four times in five, though small ones can be far off."}, "notes": ["The gradients are for atoms at rest. Vzz is the tensor's principal value of largest size. A coupling is the size of eQVzz/h, for the isotope's tabulated quadrupole moment Q (Stone, IAEA, INDC(NDS)-0833, 2021). A site's number counts its element's sites in the structure's order.", "Spin–orbit coupling is left out, which can move the gradients at and beside In. In our tests it moved some heavy elements' by next to nothing, and Bi's in Bi₂Se₃ by over half.", "The gradient at Ni is less sure than the known error says. In our repeats of gradients over 0.3 × 10²¹ V/m² that passed our other checks, our DFT code's and VASP's sizes differed by over a quarter at 17 of 48 sites of Ni and 12 of 44 of Ir, against 4% of all others."], "caution": "Some of these results are doubtful; see the notes after them.", "structure": {"cell": {"a": 10.258, "b": 7.816, "c": 6.95, "beta": 130.64}, "sites": [["Mg", "4i", 0.0488, 0, 0.2536], ["Mg", "8j", 0.2214, 0.3123, 0.1682], ["Ni", "4i", 0.2613, 0, 0.1338], ["In", "4i", 0.4188, 0, 0.6163]], "relaxed_in": "r²SCAN", "starting_structure": "a calculated one from the Alexandria database"}, "values": {"sites": {"Mg1": {"Vzz_1e21_V_per_m2": -2.19, "asymmetry": 0.82, "isotope": "25Mg", "quadrupole_coupling_size_MHz": 10.6, "highest_NQR_line_MHz": 2.87}, "Mg2": {"Vzz_1e21_V_per_m2": 1.91, "asymmetry": 0.61, "isotope": "25Mg", "quadrupole_coupling_size_MHz": 9.2, "highest_NQR_line_MHz": 2.6}, "Ni": {"Vzz_1e21_V_per_m2": 2.39, "asymmetry": 0.4, "isotope": "61Ni", "quadrupole_coupling_size_MHz": 9.37, "highest_NQR_line_MHz": 4.81}, "In": {"Vzz_1e21_V_per_m2": 19.9, "asymmetry": 0.34, "Vzz_axis": "along b", "isotope": "115In", "quadrupole_coupling_size_MHz": 372, "highest_NQR_line_MHz": 61.4}}}, "ground_state": {"method": "r²SCAN", "program": "our DFT code", "energy_above_hull_meV_per_atom": 97, "magnetic_order": "none"}, "notes_on_the_results": {"notes": ["By Löwdin's projections, In's p orbital along the axis of Vzz holds 0.95 electrons, and the two across it 1.10 each on average. These counts move charge from anions to cations, so they compare only between sites with like neighbours, and to about 0.03 electron. In our tests an imbalance of under 0.2 electron followed the gradient poorly.", "At Mg1, Mg2 and Ni, a coarser mesh of k-points may change the gradient by up to a quarter, or by 0.04 × 10²¹ V/m² where it is small.", "Where the asymmetry is near 1, Vzz's sign and axis say little."]}, "run_times": {"this_property": ["Our DFT code, r²SCAN single point with electric field gradients, 2 runs (10 atoms): 27 s (900 k-points) and 70 s (1,944 k-points) on 16 vCPUs (Intel Xeon).", "Our DFT code, r²SCAN single point (10 atoms, 448 k-points): 29 s on 16 vCPUs (Intel Xeon).", "Together these used 34 vCPU-minutes."]}}